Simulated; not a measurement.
{"formula": "Y3Pd2Si3", "space_group": "Cmcm", "property": "phonon spectrum", "method": {"name": "harmonic phonons by finite displacements in r²SCAN", "program": "The DFT code for the forces and phonopy 4.13 for the interpolation, with our own scripts for the force constants and sums", "known_error": "In our tests on crystals that r²SCAN makes metals without moments, the entropy at 298 K was typically 2% from the measured one and at worst 13% too low (13 crystals), the highest optical frequency at Γ, without any longitudinal shift, typically 4% and at worst 14% (14), and the zone's boundary wasn't tested."}, "notes": ["The force constants are from frozen waves at 6 distinct wavevectors, on a superlattice that is at least 8 Å across.", "The electrons are smeared by 0.15 eV, which weakens any anomaly that comes from the Fermi surface.", "On a superlattice under 10 Å across the displacements may be off by 5% or more, since it has few of the long waves on which they rest.", "The sums over the modes are given whether or not the crystal survives to each temperature, and leave out anharmonicity, thermal expansion and the electrons' part.", "The k-points can move a metal's low modes far: in our tests a denser mesh raised one by half in one metal, and made a large imaginary one real in another.", "An instability that the Fermi surface causes between the calculated wavevectors could be missed, as could a weak one to a uniform strain.", "The Debye temperature is that of a Debye spectrum with the same mean frequency, and can lie far from the usual one, which rests on the sound waves.", "The dispersion's lines are in the reciprocal axes of the conventional cell, and run from Γ up to the wave that doubles the primitive cell. A point with * is interpolated, which is least sure for the lowest branches, and can make a real mode imaginary. On a superlattice under 10 Å across, a low mode with * can be off by half or more, as one was in our test of HfVGe.", "Wavevectors q are in the reciprocal axes of the conventional cell. After ≡ comes the shortest equivalent one."], "values": {"has_imaginary_modes": false, "highest_frequency_cm-1": 354, "optical_frequencies_at_gamma_cm-1": [53, 54, 64, 66, 76, 87, 102, 105, 110, 114, 119, 119, 122, 133, 134, 135, 143, 144, 146, 147, 148, 151, 154, 158, 160, 166, 180, 180, 191, 213, 221, 260, 260, 264, 266, 266, 268, 284, 285, 303, 305, 329, 330, 345, 347], "frequencies_at_zone_boundary_cm-1": {"q = (0, 0, 1/2)": [34, 34, 38, 38, 52, 52, 75, 75, 95, 95, 96, 96, 118, 118, 121, 121, 133, 133, 140, 140, 143, 143, 152, 152, 153, 153, 160, 160, 172, 172, 188, 188, 217, 217, 262, 262, 265, 265, 266, 266, 284, 284, 304, 304, 329, 329, 345, 345], "q = (1, 0, 0) ≡ (0, 1, 0)": [58, 61, 63, 84, 89, 89, 99, 101, 101, 104, 108, 114, 117, 117, 119, 127, 127, 132, 137, 137, 138, 140, 141, 141, 145, 152, 153, 162, 167, 180, 196, 200, 203, 206, 255, 259, 261, 264, 267, 268, 287, 291, 315, 316, 318, 318, 335, 337], "q = (1, 0, 1/2) ≡ (0, 1, 1/2)": [59, 59, 73, 73, 89, 89, 99, 99, 102, 102, 111, 111, 120, 120, 125, 125, 128, 128, 132, 132, 141, 141, 146, 146, 148, 148, 156, 156, 175, 175, 193, 193, 206, 206, 260, 260, 260, 260, 268, 268, 289, 289, 315, 315, 318, 318, 337, 337], "q = (1/2, 1/2, 0)": [70, 76, 78, 85, 102, 106, 107, 108, 110, 112, 113, 115, 123, 125, 128, 129, 131, 133, 135, 141, 144, 144, 147, 147, 154, 158, 161, 161, 162, 162, 191, 194, 205, 207, 258, 263, 267, 270, 283, 284, 286, 287, 325, 325, 348, 349, 353, 354], "q = (1/2, 1/2, 1/2)": [71, 71, 83, 83, 105, 105, 107, 107, 111, 111, 114, 114, 125, 125, 127, 127, 133, 133, 137, 137, 142, 142, 149, 149, 155, 155, 158, 158, 166, 166, 192, 192, 205, 205, 260, 260, 269, 269, 285, 285, 286, 286, 325, 325, 349, 349, 353, 353]}, "dispersion_cm-1": {"(ζ, 0, 0)": {"ζ = 0": [0, 0, 0, 53, 54, 64, 66, 76, 87, 102, 105, 110, 114, 119, 119, 122, 133, 134, 135, 143, 144, 146, 147, 148, 151, 154, 158, 161, 166, 180, 180, 191, 213, 221, 260, 260, 265, 265, 266, 268, 284, 285, 303, 305, 329, 330, 345, 347], "ζ = 1/2*": [72, 73, 80, 83, 101, 105, 108, 110, 111, 113, 114, 123, 125, 126, 126, 127, 128, 131, 133, 135, 140, 143, 152, 152, 154, 155, 157, 159, 162, 166, 190, 194, 205, 208, 257, 263, 268, 270, 283, 284, 286, 287, 325, 325, 349, 350, 351, 353], "ζ = 1": [58, 61, 63, 84, 89, 89, 99, 101, 101, 104, 108, 114, 117, 117, 119, 127, 127, 132, 137, 137, 138, 140, 141, 141, 145, 152, 153, 162, 167, 180, 196, 200, 203, 206, 255, 259, 261, 264, 267, 268, 287, 291, 315, 316, 318, 318, 335, 337]}, "(0, ζ, 0)": {"ζ = 0": [0, 0, 0, 53, 54, 64, 66, 76, 87, 102, 105, 110, 114, 119, 119, 122, 133, 134, 135, 143, 144, 146, 147, 148, 151, 154, 158, 161, 166, 180, 180, 191, 213, 221, 260, 260, 265, 265, 266, 268, 284, 285, 303, 305, 329, 330, 345, 347], "ζ = 1/2*": [44, 52, 55, 68, 80, 80, 83, 85, 88, 100, 101, 106, 119, 120, 124, 126, 127, 130, 136, 140, 142, 142, 143, 148, 153, 154, 156, 162, 164, 180, 182, 189, 215, 217, 257, 263, 263, 264, 264, 268, 283, 291, 307, 308, 326, 326, 340, 342], "ζ = 1": [58, 61, 63, 84, 89, 89, 99, 101, 101, 104, 108, 114, 117, 117, 119, 127, 127, 132, 137, 137, 138, 140, 141, 141, 145, 152, 153, 162, 167, 180, 196, 200, 203, 206, 255, 259, 261, 264, 267, 268, 287, 291, 315, 316, 318, 318, 335, 337]}, "(0, 0, ζ)": {"ζ = 0": [0, 0, 0, 53, 54, 64, 66, 76, 87, 102, 105, 110, 114, 119, 119, 122, 133, 134, 135, 143, 144, 146, 147, 148, 151, 154, 158, 161, 166, 180, 180, 191, 213, 221, 260, 260, 265, 265, 266, 268, 284, 285, 303, 305, 329, 330, 345, 347], "ζ = 1/4*": [19, 19, 29, 49, 54, 55, 66, 85, 86, 99, 102, 104, 113, 120, 120, 122, 133, 134, 137, 142, 143, 145, 149, 151, 152, 154, 159, 160, 168, 177, 183, 190, 214, 220, 261, 261, 265, 265, 266, 267, 284, 284, 303, 304, 329, 329, 345, 346], "ζ = 1/2": [34, 34, 38, 38, 52, 52, 75, 75, 95, 95, 96, 96, 118, 118, 121, 121, 133, 133, 140, 140, 143, 143, 152, 152, 153, 153, 160, 160, 172, 172, 188, 188, 217, 217, 262, 262, 265, 265, 266, 266, 284, 284, 304, 304, 329, 329, 345, 345]}}, "density_of_states": {"bin_width_cm-1": 20, "percent_of_modes": [0, 0, 2, 6, 6, 13, 16, 14, 6, 4, 4, 0, 2, 9, 6, 3, 4, 6]}, "mean_frequency_cm-1": 180, "mean_frequency_by_element_cm-1": {"Y": 142, "Pd": 114, "Si": 261}, "debye_temperature_of_the_mean_frequency_K": 345, "widest_gap_cm-1": 32, "branch_groups": [{"branches": 34, "range_cm-1": [0, 221], "kinetic_energy_percent": {"Y": 51, "Pd": 34, "Si": 15}}, {"branches": 8, "range_cm-1": [253, 291], "kinetic_energy_percent": {"Si": 90}}, {"branches": 6, "range_cm-1": [303, 354], "kinetic_energy_percent": {"Si": 94}}], "zero_point_energy_meV_per_atom": 33.4, "vibrational_free_energy_meV_per_atom": {"50 K": 33, "100 K": 30, "200 K": 12, "298 K": -17, "600 K": -147, "1000 K": -379}, "vibrational_entropy_J_per_K_mol_atoms": {"50 K": 2.9, "100 K": 10.5, "200 K": 23.4, "298 K": 32.3, "600 K": 49.1, "1000 K": 61.6}, "isochoric_heat_capacity_J_per_K_mol_atoms": {"50 K": 6.8, "100 K": 15.1, "200 K": 21.4, "298 K": 23.2, "600 K": 24.5, "1000 K": 24.8}, "isochoric_specific_heat_at_298_K_J_per_g_K": 0.329, "mean_on_site_force_constant_N_per_m": {"Y": 115, "Pd": 95, "Si": 121}, "rms_displacement_along_one_axis_at_298_K_Å": {"Y": 0.076, "Pd": 0.089, "Si": 0.081}, "rms_displacement_along_one_axis_at_0_K_Å": {"Y": 0.038, "Pd": 0.04, "Si": 0.051}, "rms_displacement_by_axis_at_298_K_Å": {"Y": {"a": 0.079, "b": 0.076, "c": 0.073}, "Pd": {"a": 0.076, "b": 0.089, "c": 0.101}, "Si": {"a": 0.072, "b": 0.086, "c": 0.084}}}, "structure": {"cell": {"a": 4.255, "b": 10.408, "c": 14.189}, "sites": [["Y", "4c", 0, 0.1317, 0.25], ["Y", "8f", 0, 0.4087, 0.1096], ["Pd", "8f", 0, 0.2995, 0.5965], ["Si", "4c", 0, 0.8358, 0.25], ["Si", "8f", 0, 0.1052, 0.0392]], "relaxed_in": "r²SCAN", "starting_structure": "a calculated one from the Materials Project"}, "ground_state": {"method": "r²SCAN", "program": "dft", "energy_above_hull_meV_per_atom": 4, "magnetic_order": "none"}, "notes_on_the_results": {"notes": ["The zone's boundary is listed only where a wave doubles the cell. The softest mode there has 45% of its kinetic energy on Y, 45% on Pd and 10% on Si, and moves the atoms mostly along b."]}, "run_times": {"this_property": ["r²SCAN single point (16 atoms, 192 k-points): 76 s on 4 vCPUs (Intel Xeon).", "r²SCAN single point, 65 runs: from 34 s (16 atoms, 192 k-points) to 3.1 min (32 atoms, 96 k-points) on 16 vCPUs (Intel Xeon), summing to 94 min.", "phonopy, phonon spectrum and thermal properties from given force constants (16 atoms): 2 s on 4 vCPUs (AMD EPYC).", "phonopy, phonon density of states from given force constants (16 atoms): 1 s on 4 vCPUs (AMD EPYC).", "phonopy, phonon dispersion from given force constants (16 atoms): 1 s on 4 vCPUs (AMD EPYC).", "Together these used 25 vCPU-hours."]}}